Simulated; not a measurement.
{"formula": "C34H32N4O8Zn2", "space_group": "P-1", "property": "orbital make-up of the electronic states", "method": {"name": "r²SCAN+rVV10, with Löwdin's projections of the states", "program": "our DFT code", "known_error": "In our tests on 61 crystals, our DFT code and VASP agreed within 0.05 eV on a centre and 1 point on a share nine times in ten, but another choice of orbitals often changes a share by 10 to 60% of itself, and typically moves a centre by 0.1 eV, or by 0.3 for an early metal's d and 0.7 for a metal's p."}, "notes": ["Our DFT code projects the states on free atoms' orbitals, made orthogonal by Löwdin's method, and our own script averages over energy, so counts and shares are approximate.", "A shell's centre is the mean energy of the middle 80% of its filled states, over all its element's atoms, and its marks are the means around their 10% and 90% points. Its count includes its share of the bonds, so a formally empty shell has one too.", "What a shell has below the lowest energy that is counted, as in the 2s bands of N, O and F, is left out, so its count can be short.", "In our tests against measurement (in arXiv:1505.05245 and arXiv:2007.11150), r²SCAN put the d states of Zn and Cd 1.6 to 3.2 eV too high.", "Energies are from the valence-band top, and states are counted down to −12 eV, or −17 for Zn 3d. A shell may have gaps between its marks, so its centre is a mean and needn't be a level. Weight in a distant band can pull a mark far out, and the centre too.", "The shares of the highest filled and the lowest empty state are means over any states that are degenerate with them. Those within 0.3 eV can differ, since a flatter band nearby can outweigh that state.", "The rest of the states lies in shells that aren't named, such as most elements' outer s, or in no orbital, as between the atoms. Most metals' empty p shells aren't projected on, so their neighbours' counts and shares take in part of that weight.", "The remaining notes are on the crystal's structure and ground state.", "The gap in r²SCAN+rVV10 is typically 20 to 30% too narrow, by our tests."], "values": {"filled_shells": {"N 2p": {"electrons_per_atom": 3.5, "centre_eV": -4.37, "lower_mark_eV": -9.5, "upper_mark_eV": 0.0}, "H 1s": {"electrons_per_atom": 0.7, "centre_eV": -5.57, "lower_mark_eV": -9.8, "upper_mark_eV": -2.5}, "Zn 3d": {"electrons_per_atom": 9.9, "centre_eV": -4.74, "lower_mark_eV": -6.3, "upper_mark_eV": -3.0}, "C 2p": {"electrons_per_atom": 2.7, "centre_eV": -5.08, "lower_mark_eV": -9.4, "upper_mark_eV": -1.5}, "O 2p": {"electrons_per_atom": 4.8, "centre_eV": -3.65, "lower_mark_eV": -7.7, "upper_mark_eV": -1.0}}, "shares_within_0.3_eV_of_the_valence_band_top_percent": {"N 2p": 60, "H 1s": 20, "C 2p": 10, "O 2p": 2, "the rest": 7}, "shares_within_0.3_eV_of_the_conduction_band_bottom_percent": {"C 2p": 69, "N 2p": 25, "H 1s": 1, "the rest": 5}, "shares_of_the_highest_filled_state_percent": {"N 2p": 59, "H 1s": 24, "C 2p": 9, "O 2p": 1, "the rest": 7}, "shares_of_the_lowest_empty_state_percent": {"C 2p": 67, "N 2p": 27, "H 1s": 1, "the rest": 5}}, "structure": {"cell": {"a": 7.748, "b": 10.185, "c": 10.252, "alpha": 91.76, "beta": 107.42, "gamma": 106.31}, "sites": [["N", "2i", 0.1339, 0.0297, 0.1364], ["N", "2i", 0.2737, 0.8369, 0.5912], ["H", "2i", 0.0378, 0.8202, 0.0494], ["H", "2i", 0.0425, 0.8669, 0.8188], ["H", "2i", 0.0533, 0.9191, 0.5625], ["H", "2i", 0.1176, 0.893, 0.2886], ["H", "2i", 0.1103, 0.5234, 0.0902], ["H", "2i", 0.156, 0.0457, 0.875], ["H", "2i", 0.1787, 0.0718, 0.3442], ["H", "2i", 0.1801, 0.6699, 0.9123], ["H", "2i", 0.2274, 0.2764, 0.8969], ["H", "2i", 0.2711, 0.9139, 0.0565], ["H", "2i", 0.2787, 0.3267, 0.2297], ["H", "2i", 0.2648, 0.1618, 0.6405], ["H", "2i", 0.383, 0.794, 0.2882], ["H", "2i", 0.4655, 0.4297, 0.37], ["H", "2i", 0.4845, 0.2285, 0.081], ["H", "2i", 0.4915, 0.2299, 0.3736], ["Zn", "2i", 0.1003, 0.6426, 0.5214], ["C", "2i", 0.054, 0.9527, 0.8912], ["C", "2i", 0.128, 0.9217, 0.0371], ["C", "2i", 0.2008, 0.997, 0.277], ["C", "2i", 0.2049, 0.4616, 0.3529], ["C", "2i", 0.2067, 0.9442, 0.5959], ["C", "2i", 0.2482, 0.4333, 0.6996], ["C", "2i", 0.2554, 0.5654, 0.09], ["C", "2i", 0.2946, 0.6497, -0.0077], ["C", "2i", 0.3252, 0.0779, 0.6393], ["C", "2i", 0.3411, 0.4313, 0.2851], ["C", "2i", 0.3741, 0.3207, 0.9021], ["C", "2i", 0.3984, 0.5318, 0.1902], ["C", "2i", 0.4085, 0.0097, 0.3214], ["C", "2i", 0.4132, 0.4087, 0.8057], ["C", "2i", 0.4614, 0.8599, 0.6324], ["C", "2i", 0.4791, 0.8984, 0.3195], ["C", "2i", 0.4818, 0.7069, -0.0042], ["O", "2i", 0.0797, 0.359, 0.3688], ["O", "2i", 0.1039, 0.3294, 0.6461], ["O", "2i", 0.2322, 0.5856, 0.395], ["O", "2i", 0.2624, 0.5542, 0.6698]], "relaxed_in": "r²SCAN+rVV10", "starting_structure": "a measured one from the Crystallography Open Database"}, "ground_state": {"method": "r²SCAN+rVV10", "program": "our DFT code", "energy_above_hull_meV_per_atom": 169, "magnetic_order": "none"}, "run_times": {"this_property": ["Our DFT code, r²SCAN+rVV10 single point with density of states (80 atoms, 36 k-points, 288-point k-mesh for the density of states): 4.2 min on 16 vCPUs (AMD EPYC)."]}}